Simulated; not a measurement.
{"title": "Self-diffusion of Si in NbSi₂, by Si vacancies", "series": ["Guests in NbSi₂, on the Si site"], "method": "Plane-wave PAW DFT in our DFT code, in a neutral periodic cell of the ideal crystal, of fixed size, at 0 K, with no zero-point energy or spin–orbit coupling. The learned potential PET-OMat-S 1.0 proposed starting structures, and gives none of the values. r²SCAN relaxed them with quicker settings: a 2×2×2 k-mesh, a smearing of 0.2 eV, coarser grids, larger cores for a host's late metals, and plane waves that fade out around 390 eV. r²SCAN's energies are single points at those structures, on a 5×5×5 mesh (interpolated from a coarser one) with that cutoff at 390 eV and a search for lower electronic and magnetic states, and are extrapolated from a smearing of 0.1 eV to none. PBEsol, RPBE and optB86b-vdW gave single points on the coarse mesh, with spin only where r²SCAN has moments and with those structures stretched to each one's own lattice, and take r²SCAN's correction for the mesh.", "search": "The potential found 28 forms and tried 89 paths between them. r²SCAN then made 16 relaxations, screened the saddles that could matter by single points, and made 11 climbing-image elastic bands, from bent starts. No saddle's vibrations were calculated. The search allows one vacancy, within 5.5 Å of the guest, and at most one host atom on a wrong site, so it leaves out clusters of vacancies. This is diffusion through the perfect lattice, while in a real film grain boundaries are often much faster.", "definitions": "The guest is one marked atom of the host's. The migration barrier is the highest saddle of the lowest path found on which the guest can travel without end, over the defect's lowest form. The activation energy also has the cost of making the vacancy. A removed host atom goes to a reservoir at either of two limits. Each is where the host meets that pure element (body-centred cubic Nb; diamond-cubic Si) or, if that comes first, where the other element's vacancies cost nothing. Each method has its own limits, which are named as in r²SCAN. These are outer bounds, which ignore antisites, the host's other compounds and any that the guest would form. A relaxation volume is by how much the defect would swell the crystal at a fixed shape (which the bulk modulus also assumes), and directions are on the conventional cell's three axes.", "known_errors": "Against measurements, the main method's activation energies with equilibrium vacancies, taken at a pure element's chemical potential or midway between the two and not at these records' narrower limits, were 51% off on average (2.25 eV, and at worst 101% too high, for Mo in MoSi₂) for 10 cases in TiC, ZrC, NbC, NiAl, MoSi₂, TiSi₂, CoSi₂ and TiN, and 9 were too high. That misses our mark for the values. The other functionals erred alike. The cell's size and the search's limits explain a part. The rest, which wasn't tested, is probably that real samples are off stoichiometry, and diffuse by clusters of defects or along boundaries. So diffusion in a real film may be many decades faster. The barrier wasn't checked apart from the other terms. In tests, a final mesh 1.6 times as dense moved 9 barriers by 0.01 eV on average (0.4% of their size, and 0.03 eV at most), and 21 vacancies' formation energies by 0.03 eV on average (1.4% of their size, and 0.13 eV at most). Cells of twice the size moved 14 barriers by 0.09 eV on average (3.0% of their size, and 0.39 eV at most), and 12 vacancies' formation energies by 0.07 eV on average (2.3% of their size, and 0.29 eV at most). VASP in our DFT code's place moved 7 barriers by 0.01 eV on average (0.3% of their size, and 0.02 eV at most), and 4 vacancies' formation energies by 0.01 eV on average (0.3% of their size, and 0.02 eV at most). The search can miss a lower path or form. Of 53 routes that a test searched again, twice as hard and with other potentials, 4 ended with a saddle or a resting form over 0.1 eV lower, and 2 with one that much higher, by up to 23% of the barrier. ", "host": {"name": "NbSi₂", "structure": "CrSi₂ type", "space_group": "P6_222 (180)", "r²SCAN lattice constants, Å": [4.795, 4.795, 6.582], "r²SCAN bulk modulus, GPa": 185, "supercell": "162 sites, at least 13.16 Å from their images", "formation energy, eV per atom": {"r²SCAN": -0.54, "PBEsol": -0.66, "RPBE": -0.53, "optB86b-vdW": -0.53}, "r²SCAN mean Bader charges, e": {"Nb": 0.9, "Si": -0.45}, "r²SCAN chemical potentials, in eV from the pure elements'": {"Nb-rich": {"Nb": 0.0, "Si": -0.8}, "Si-rich": {"Nb": -1.61, "Si": 0.0}}}, "values": {"migration barrier, eV": {"r²SCAN": 0.65, "PBEsol": 0.68, "RPBE": 0.64, "optB86b-vdW": 0.65}, "vacancy's formation energy, eV": {"against pure Si": {"r²SCAN": 2.43, "PBEsol": 2.77, "RPBE": 2.29, "optB86b-vdW": 2.43}, "Nb-rich": {"r²SCAN": 1.63, "PBEsol": 1.78, "RPBE": 1.5, "optB86b-vdW": 1.63}, "Si-rich": {"r²SCAN": 2.43, "PBEsol": 2.77, "RPBE": 2.29, "optB86b-vdW": 2.43}}, "activation energy with equilibrium vacancies, eV": {"Nb-rich": {"r²SCAN": 2.28, "PBEsol": 2.46, "RPBE": 2.14, "optB86b-vdW": 2.29}, "Si-rich": {"r²SCAN": 3.09, "PBEsol": 3.44, "RPBE": 2.93, "optB86b-vdW": 3.08}}, "directions": "That barrier is for travel within the (0 0 1) plane or any equivalent. A vacancy that goes further than 5.5 Å from the guest wasn't tried, and might open more directions at that barrier.", "migration barrier in all three dimensions (an upper bound), eV": {"r²SCAN": 0.86, "PBEsol": 0.83, "RPBE": 0.77, "optB86b-vdW": 0.76}, "agreement": "r²SCAN, PBEsol, RPBE and optB86b-vdW put the migration barrier from 0.64 to 0.68 eV, a spread of 6% of r²SCAN's value."}, "rates": {"about": "Each is log₁₀ of a rate in s⁻¹, as ν exp(−E/kT) with that functional's energy. ν is 4.2 THz, the frequency in a sine-shaped well of the limiting hop's r²SCAN height, length and mass. That leaves out the entropy and the number of equivalent hops, which can add two or more decades, and an error of 0.1 eV is 0.75 decades at 400 °C.", "one vacancy's passages over the highest saddle": {"100 °C": {"r²SCAN": 3.8, "PBEsol": 3.5, "RPBE": 4.0, "optB86b-vdW": 3.8}, "400 °C": {"r²SCAN": 7.7, "PBEsol": 7.6, "RPBE": 7.8, "optB86b-vdW": 7.7}, "800 °C": {"r²SCAN": 9.6, "PBEsol": 9.5, "RPBE": 9.6, "optB86b-vdW": 9.6}}}, "the lowest form, in r²SCAN": {"form": "The guest is on a site of Si, 0.06 Å from its centre. Empty site: Si (3.1 Å from the guest).", "guest's nearest atoms' distances, Å": {"Si": [2.5, 2.58, 2.58, 2.85, 2.87, 3.16], "Nb": [2.6, 2.66, 2.7, 2.74, 2.87]}, "guest's Bader charge, e": -0.47, "guest's Bader volume, Å³": 15.4, "guest's moment, μB": 0.0, "relaxation volume, Å³": -1.1, "atoms around the guest (x y z from it, Å)": "Si 0.00 -1.29 -2.15; Si -2.25 -1.27 -0.01; Si -1.10 0.65 2.24; Nb 0.13 1.45 -2.16; Nb 1.30 -0.65 2.23; Nb -2.28 1.43 0.08; Nb 0.11 -2.74 0.04; Si 0.16 2.84 0.05; Si 2.56 -1.31 0.04; Nb 2.50 1.42 0.04; Si -1.12 -1.96 2.21; Si 2.55 0.01 -2.15; Si 1.30 2.18 2.24"}, "the highest saddle, in r²SCAN": {"on a hop in which": "an atom of Si moves 2.51 Å", "that atom's nearest atoms' distances, Å": {"Nb": [2.47, 2.47], "Si": [2.53, 2.53, 2.55, 2.55]}, "guest's nearest atoms' distances, Å": {"Si": [2.56, 2.57, 2.66, 2.82, 2.89, 3.17, 3.19, 3.33, 3.33], "Nb": [2.61, 2.61, 2.69, 2.73, 2.81]}, "guest's Bader charge, e": -0.47, "guest's Bader volume, Å³": 15.0, "guest's moment, μB": 0.0, "relaxation volume, Å³": -0.2, "atoms around the guest (x y z from it, Å)": "Si -0.01 -1.32 -2.20; Si -1.15 0.66 2.21; Nb 0.04 1.42 -2.19; Nb 1.24 -0.66 2.20; Si -2.31 -1.33 0.00; Nb -2.32 1.35 0.00; Nb 0.04 -2.73 0.00; Nb 2.43 1.42 0.00; Si 2.50 -1.31 0.00; Si 0.03 2.89 -0.01; Si -1.16 -1.97 2.20; Si -2.30 0.00 -2.21; Si 2.50 0.00 -2.20; Si 1.23 2.19 2.18"}, "path": {"about": "Energies here are r²SCAN's with the quicker settings, over form A, which is the lowest with the final ones. These hops can be repeated without end, and each round advances the guest by 2.4 Å along [0 1 0] on average.", "forms": {"A": {"energy, eV": 0.0, "form": "The guest is on a site of Si, 0.06 Å from its centre. Empty site: Si (3.1 Å from the guest)."}, "B": {"energy, eV": 0.0, "form": "The guest is on a site of Si, 0.06 Å from its centre. Empty site: Si (2.6 Å from the guest)."}, "C": {"energy, eV": 0.0, "form": "The guest is on a site of Si, 0.02 Å from its centre. Empty site: Si (4.8 Å from the guest)."}, "D": {"energy, eV": 0.0, "form": "The guest is on a site of Si, 0.02 Å from its centre. Empty site: Si (5.5 Å from the guest)."}, "E": {"energy, eV": 0.0, "form": "The guest is on a site of Si, 0.02 Å from its centre. Empty site: Si (4.8 Å from the guest)."}, "F": {"energy, eV": 0.0, "form": "The guest is on a site of Si, 0.13 Å from its centre. Empty site: Si (2.7 Å from the guest)."}}, "hops": [{"from": "B", "to": "C", "in which": "an atom of Si moves 2.58 Å", "top, eV": 0.51}, {"from": "C", "to": "D", "in which": "an atom of Si moves 2.58 Å", "top, eV": 0.5}, {"from": "D", "to": "E", "in which": "an atom of Si moves 2.51 Å", "top, eV": 0.66}, {"from": "E", "to": "F", "in which": "an atom of Si moves 2.58 Å", "top, eV": 0.51}, {"from": "F", "to": "F", "in which": "the guest moves 2.59 Å", "top, eV": 0.5}, {"from": "F", "to": "E", "in which": "an atom of Si moves 2.58 Å", "top, eV": 0.51}, {"from": "E", "to": "D", "in which": "an atom of Si moves 2.51 Å", "top, eV": 0.66}, {"from": "D", "to": "C", "in which": "an atom of Si moves 2.58 Å", "top, eV": 0.5}, {"from": "C", "to": "B", "in which": "an atom of Si moves 2.58 Å", "top, eV": 0.51}]}, "run_times": ["r²SCAN relaxation of the perfect supercell, in our DFT code (162 atoms): 75 s on 16 vCPUs (AMD EPYC).", "r²SCAN single points at the full cutoff, on the fine mesh with a search for lower electronic states, and on the coarse mesh, in our DFT code, 11 runs (161 to 162 atoms): 33 to 52 s each on one H100.", "single points in PBEsol, RPBE, optB86b-vdW, in our DFT code, 3 runs (161 to 162 atoms): 15 to 46 s each on one H100.", "relaxations of a reference crystal or molecule in each functional, in our DFT code, 6 runs (1 to 9 atoms): 5 to 38 s each on 8 vCPUs (AMD EPYC).", "a search for forms and paths with the learned potential PET-OMat-S 1.0, which only proposes structures (161 atoms): 745 s on 8 vCPUs (AMD EPYC).", "a stretch of the search for the lowest path, which is many r²SCAN relaxations and elastic bands, in our DFT code (161 atoms): 230 s on one H100.", "a search for single sites' forms with the learned potential PET-OMat-S 1.0, which only proposes structures (161 atoms): 357 s on 4 vCPUs (AMD EPYC).", "r²SCAN relaxations of one site, in our DFT code (161 atoms): 742 s on 8 vCPUs (AMD EPYC)."]}